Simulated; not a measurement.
{"formula": "La3Rh7Sn2", "space_group": "R-3m", "property": "orbital make-up of the electronic states", "method": {"name": "r²SCAN, with Löwdin's projections of the states", "program": "our DFT code", "known_error": "In our tests on 61 crystals, our DFT code and VASP agreed within 0.05 eV on a centre and 1 point on a share nine times in ten, but another choice of orbitals often changes a share by 10 to 60% of itself, and typically moves a centre by 0.1 eV, or by 0.3 for an early metal's d and 0.7 for a metal's p."}, "notes": ["Our DFT code projects the states on free atoms' orbitals, made orthogonal by Löwdin's method, and our own script averages over energy, so counts and shares are approximate.", "A shell's centre is the mean energy of the middle 80% of its filled states, over all its element's atoms, and its marks are the means around their 10% and 90% points. Its count includes its share of the bonds, so a formally empty shell has one too.", "Energies are from the Fermi level, and states are counted down to −12 eV, or −17 for La 5d, Sn 5s and Sn 5p. A shell may have gaps between its marks, so its centre is a mean and needn't be a level. Weight in a distant band can pull a mark far out, and the centre too.", "Densities of states are of both spins, and are converged to about 5%, except beside narrow peaks and in dips. Those at the Fermi level are averaged over about 0.1 eV, so beside a steep edge they take in its tail.", "The rest of the states lies in shells that aren't named, such as most elements' outer s, or in no orbital, as between the atoms. Most metals' empty p shells aren't projected on, so their neighbours' counts and shares take in part of that weight.", "The d shell of La is wide enough to take in part of the neighbours' states, so its weight in the filled states and at the Fermi level can be too high.", "The f shell of La is empty in the free atom, so its count is mixed in from other states, and its weight in the filled states and at the Fermi level depends much on the projection.", "These states are calculated without spin–orbit coupling, which would split Sn 5p."], "values": {"filled_shells": {"La 5d": {"electrons_per_atom": 2.1, "centre_eV": -2.48, "lower_mark_eV": -5.3, "upper_mark_eV": -0.5}, "La 4f": {"electrons_per_atom": 0.2, "centre_eV": -1.77, "lower_mark_eV": -3.7, "upper_mark_eV": -0.3}, "Rh 4d": {"electrons_per_atom": 8.3, "centre_eV": -2.39, "lower_mark_eV": -4.1, "upper_mark_eV": -0.8}, "Sn 5s": {"electrons_per_atom": 1.3, "centre_eV": -8.26, "lower_mark_eV": -9.8, "upper_mark_eV": -2.9}, "Sn 5p": {"electrons_per_atom": 2.5, "centre_eV": -3.85, "lower_mark_eV": -6.0, "upper_mark_eV": -1.0}}, "states_at_the_fermi_level_per_eV_per_atom": 0.99, "mean_states_per_eV_per_atom_in_ranges_from_the_fermi_level": {"−1.5 to 0 eV": 1.15, "−0.3 to 0 eV": 0.95, "0 to 0.3 eV": 0.63, "0 to 1.5 eV": 0.7}, "shares_at_the_fermi_level_percent": {"Rh 4d": 58, "La 5d": 18, "Sn 5p": 10, "La 4f": 2, "Sn 5s": 1, "the rest": 11}, "states_at_the_fermi_level_per_eV_per_atom_of_its_element": {"La 5d": 0.7, "La 4f": 0.098, "Rh 4d": 0.98, "Sn 5s": 0.049, "Sn 5p": 0.6}}, "structure": {"cell": {"a": 5.661, "c": 25.157}, "sites": [["La", "3a", 0, 0, 0], ["La", "6c", 0, 0, 0.1396], ["Rh", "3b", 0, 0, 0.5], ["Rh", "18h", 0.1654, 0.8346, 0.4166], ["Sn", "6c", 0, 0, 0.3332]], "relaxed_in": "r²SCAN", "starting_structure": "a calculated one from the Alexandria database"}, "ground_state": {"method": "r²SCAN", "program": "our DFT code", "energy_above_hull_meV_per_atom": 85, "magnetic_order": "none"}, "notes_on_the_results": {"notes": ["Within 1.5 eV of the Fermi level the density of states, per eV and atom and averaged over about 0.1 eV, is highest (2.19) at −1.15 eV. Within 1.5 eV of the Fermi level it is lowest (0.31) at −0.50 eV."]}, "run_times": {"this_property": ["Our DFT code, r²SCAN single point with density of states (12 atoms, 8×8×8 k-mesh, 14×14×14 k-mesh for the density of states): 50 s on 16 vCPUs (AMD EPYC)."]}}